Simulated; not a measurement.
{"formula": "Sr2(CN2)F2", "space_group": "P-3m1", "property": "band gap under pressure", "method": {"name": "r²SCAN, from cells of slightly less and more volume with the shape and atoms relaxed, at 0 K", "program": "dft", "known_error": "In our tests of r²SCAN on nine mostly stiff crystals without moments, the gap's dE/d ln V was on average 1.0 eV from the measured one and its dE/dP 7 meV per GPa, though a soft crystal's error per GPa can be many times that."}, "notes": ["The remaining notes are on the crystal's structure and ground state.", "The gap in r²SCAN is typically 20 to 30% too narrow, by our tests."], "values": {"gap_slope_with_pressure_meV_per_GPa": 51.0, "gap_slope_with_log_volume_eV": -3.4, "least_direct_gap_slope_with_log_volume_eV": -3.4, "hydrostatic_bulk_modulus_GPa": 66.6}, "structure": {"cell": {"a": 4.032, "c": 8.355}, "sites": [["Sr", "2d", "1/3", "2/3", 0.2963], ["C", "1a", 0, 0, 0], ["N", "2c", 0, 0, 0.1472], ["F", "2d", "1/3", "2/3", 0.5962]], "relaxed_in": "r²SCAN", "starting_structure": "a calculated one, made by putting other elements into a structure from the Materials Project or the Crystallography Open Database and relaxing it with the learned potential PET-OMat"}, "ground_state": {"method": "r²SCAN", "program": "dft", "energy_above_hull_meV_per_atom": 7, "band_gap_eV": 4.12, "magnetic_order": "none"}, "notes_on_the_results": {"notes": ["With 2% less and more volume (steps of 0.02 in ln V), and the shape and atoms relaxed, the pressure changes by +1.39 and −1.27 GPa, which is a bulk modulus of 66.6 GPa. Each 1% of volume changes a by 0.39% and c by 0.21%.", "The r²SCAN gap changes by +68 meV when squeezed and by −68 meV when stretched, so dE/d ln V is −3.40 eV and dE/dP is 51.0 meV per GPa.", "The gap stays direct, so the least direct gap has nearly the same slope."]}, "run_times": {"this_property": ["r²SCAN relaxation in a fixed cell, 5 runs (7 atoms, 405 k-points): from 10 s (2 steps) to 15 s (5 steps) on 4 vCPUs (AMD EPYC), summing to 58 s.", "r²SCAN single point with band energies, 3 runs (7 atoms, 108 k-points, bands at 46 k-points): 6 to 7 s each on 4 vCPUs (AMD EPYC), summing to 20 s.", "Together these used 5.2 vCPU-minutes."]}}